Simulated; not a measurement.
{"formula": "LaNiCuIn2", "space_group": "P4/nmm", "property": "orbital make-up of the electronic states", "method": {"name": "r²SCAN, with Löwdin's projections of the states", "program": "our DFT code", "known_error": "In our tests on 61 crystals, our DFT code and VASP agreed within 0.05 eV on a centre and 1 point on a share nine times in ten, but another choice of orbitals often changes a share by 10 to 60% of itself, and typically moves a centre by 0.1 eV, or by 0.3 for an early metal's d and 0.7 for a metal's p."}, "notes": ["Our DFT code projects the states on free atoms' orbitals, made orthogonal by Löwdin's method, and our own script averages over energy, so counts and shares are approximate.", "A shell's centre is the mean energy of the middle 80% of its filled states, over all its element's atoms, and its marks are the means around their 10% and 90% points. Its count includes its share of the bonds, so a formally empty shell has one too.", "Energies are from the Fermi level, and states are counted down to −12 eV, or −17 for La 5d, In 5s and In 5p. A shell may have gaps between its marks, so its centre is a mean and needn't be a level. Weight in a distant band can pull a mark far out, and the centre too.", "Densities of states are of both spins, and are converged to about 5%, except beside narrow peaks and in dips. Those at the Fermi level are averaged over about 0.1 eV, so beside a steep edge they take in its tail.", "The rest of the states lies in shells that aren't named, such as most elements' outer s, or in no orbital, as between the atoms. Most metals' empty p shells aren't projected on, so their neighbours' counts and shares take in part of that weight.", "The d shell of La is wide enough to take in part of the neighbours' states, so its weight in the filled states and at the Fermi level can be too high.", "The f shell of La is empty in the free atom, so its count is mixed in from other states, and its weight in the filled states and at the Fermi level depends much on the projection.", "These states are calculated without spin–orbit coupling, which would split In 5p."], "structure": {"origin_choice": 2, "cell": {"a": 4.575, "c": 10.049}, "sites": [["La", "2c", 0.25, 0.25, 0.24], ["Ni", "2c", 0.25, 0.25, 0.6232], ["Cu", "2a", 0.75, 0.25, 0], ["In", "2b", 0.75, 0.25, 0.5], ["In", "2c", 0.25, 0.25, 0.8712]], "relaxed_in": "r²SCAN", "starting_structure": "a calculated one from the Open Quantum Materials Database"}, "values": {"filled_shells": {"La 5d": {"electrons_per_atom": 2.1, "centre_eV": -2.09, "lower_mark_eV": -6.0, "upper_mark_eV": -0.2}, "La 4f": {"electrons_per_atom": 0.1, "centre_eV": -1.46, "lower_mark_eV": -3.9, "upper_mark_eV": -0.2}, "Ni 3d": {"electrons_per_atom": 8.9, "centre_eV": -1.5, "lower_mark_eV": -2.3, "upper_mark_eV": -0.8}, "Cu 3d": {"electrons_per_atom": 9.7, "centre_eV": -3.0, "lower_mark_eV": -3.5, "upper_mark_eV": -2.4}, "In 5s": {"electrons_per_atom": 1.2, "centre_eV": -5.69, "lower_mark_eV": -7.7, "upper_mark_eV": -2.1}, "In 5p": {"electrons_per_atom": 2.3, "centre_eV": -2.27, "lower_mark_eV": -5.5, "upper_mark_eV": -0.3}}, "states_at_the_fermi_level_per_eV_per_atom": 0.68, "mean_states_per_eV_per_atom_in_ranges_from_the_fermi_level": {"−1.5 to 0 eV": 1.14, "−0.3 to 0 eV": 0.81, "0 to 0.3 eV": 0.56, "0 to 1.5 eV": 0.47}, "shares_at_the_fermi_level_percent": {"In 5p": 35, "La 5d": 30, "Ni 3d": 18, "Cu 3d": 4, "In 5s": 3, "La 4f": 3, "the rest": 7}, "states_at_the_fermi_level_per_eV_per_atom_of_its_element": {"La 5d": 1.04, "La 4f": 0.095, "Ni 3d": 0.63, "Cu 3d": 0.12, "In 5s": 0.051, "In 5p": 0.6}}, "ground_state": {"method": "r²SCAN", "program": "our DFT code", "energy_above_hull_meV_per_atom": 58, "magnetic_order": "none"}, "notes_on_the_results": {"notes": ["Within 1.5 eV of the Fermi level the density of states, per eV and atom and averaged over about 0.1 eV, is highest (2.97) at −1.40 eV. It stays above half of that from −1.63 to −1.23 eV, which reaches beyond those 1.5 eV. Within 1.5 eV of the Fermi level it is lowest (0.33) at the upper end of that range."]}, "run_times": {"this_property": ["Our DFT code, r²SCAN single point with density of states (10 atoms, 256 k-points, 1,372-point k-mesh for the density of states): 20 s on 16 vCPUs (AMD EPYC)."]}}